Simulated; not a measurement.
{"formula": "C20H14O2", "space_group": "P-1", "property": "point defect", "of": {"defect": "S on O's site"}, "method": {"name": "r²SCAN+rVV10 supercell at one k-point, searched from several starting structures in PBEsol, corrected for its size, and set against HSE06's band edges", "program": "VASP 6.6.1, with our DFT code for the band edges and the permittivity, and pydefect 0.10.1 for the correction"}, "notes": ["Charges from +2 to −2 were calculated, in a supercell of 108 atoms whose images lie 9.9 Å apart. There, at one mean-value k-point, away from Γ, VASP relaxed 17 defect structures with PBEsol, and then, with r²SCAN+rVV10, the best at each charge that the defect held. A relaxation stops, often at its first step in the second functional, once it is predicted to gain under 4 meV more in the first or 8 meV in the second, and that gain is counted. One that runs out of steps may have up to 50 meV left. The size correction (after Kumagai and Oba) uses a static permittivity of 2.8 to 4.4 by axis.", "The remaining notes are on the crystal's structure and ground state.", "In a crystal of molecules, the gap in r²SCAN+rVV10 was typically 35 to 45% narrower than by G₀W₀ in our tests."], "caution": "Some of these results are doubtful; see the notes after them.", "structure": {"cell": {"a": 6.359, "b": 7.184, "c": 8.686, "alpha": 68.93, "beta": 82.37, "gamma": 63.92}, "sites": [["C", "2i", 0.0099, 0.1834, 0.1372], ["C", "2i", 0.0321, 0.2068, 0.2852], ["C", "2i", 0.1636, 0.213, 0.0104], ["C", "2i", 0.2087, 0.262, 0.3074], ["C", "2i", 0.2454, 0.2656, 0.4713], ["C", "2i", 0.3407, 0.2658, 0.0328], ["C", "2i", 0.3538, 0.589, 0.3617], ["C", "2i", 0.363, 0.2909, 0.1799], ["C", "2i", 0.3753, 0.3898, 0.4825], ["C", "2i", 0.4787, 0.6972, 0.3788], ["H", "2i", 0.0836, 0.8211, 0.6144], ["H", "2i", 0.1258, 0.862, 0.878], ["H", "2i", 0.1479, 0.1945, 0.8943], ["H", "2i", 0.2342, 0.6616, 0.2568], ["H", "2i", 0.4621, 0.2867, 0.9354], ["H", "2i", 0.463, 0.8519, 0.2863], ["H", "2i", 0.5051, 0.326, 0.1981], ["O", "2i", 0.1784, 0.1618, 0.5972]], "relaxed_in": "r²SCAN+rVV10", "starting_structure": "a measured one from the Crystallography Open Database"}, "values": {"host_band_gap_eV": 3.58, "stable_charges": [1, 0], "transition_levels": [{"charges": "+1/0", "above_valence_band_eV": 0.4, "below_conduction_band_eV": 3.18}], "formation_energy_with_fermi_level_at_valence_band_top_eV": {"+1": -0.37, "0": 0.03, "-1": 3.88}, "formation_energy_with_fermi_level_in_mid_gap_eV": 0.03, "growth_for_these_energies": {"chemical_potentials_from_elements_at_0_K_eV": {"S": 0.0, "O": -2.56}, "in_equilibrium_with": ["the phases into which the crystal would decompose, in its place", "elemental C", "elemental S", "solid CH₄ from the Materials Project", "solid H₂O from the Materials Project"]}, "unpaired_electrons": {"+1": 1, "0": 0}, "capture_of_a_carrier": {"charge_before": 1, "captures": "electron", "zero_phonon_line_eV": 3.18, "relaxation_energy_eV": 0.14, "mean_phonon_energy_meV": null, "huang_rhys_factor": null, "classical_barrier_to_nonradiative_capture_eV": null, "emission_peak_if_radiative_eV": 3.04, "emission_width_at_300_K_eV": 0.2}}, "ground_state": {"method": "r²SCAN+rVV10", "program": "our DFT code", "energy_above_hull_meV_per_atom": 198, "magnetic_order": "none"}, "notes_on_the_results": {"notes": ["Aligned by the mean electrostatic potential, HSE06's valence-band top lies 0.50 eV below r²SCAN+rVV10's, and its conduction-band bottom 0.40 eV above r²SCAN+rVV10's, whose gap is 2.68 eV with the supercell's settings. Unless it is said below, a deep level stays put while those edges move, so its depth changes by that edge's shift.", "No negative state was found to be stable in the gap (though the crossing (0/−1) lies only 0.28 eV inside the conduction band).", "At a charge of 0, it has 1 C at 1.64 Å, where O had 1 C at 1.23 Å, and lies 0.3 Å off the site. At a charge of +1, with one unpaired electron and 63% of the atoms' spin on one S, it has 1 C at 1.65 Å, where O had 1 C at 1.23 Å, and lies 0.3 Å off the site.", "By these energies the crystal can't form from H₂ and O₂ at 1000 K and 1 bar (−0.71 eV for H and −1.10 eV for O), so, of the growths that its competing phases allow, the one that needs the least of those gases is taken, whether or not it is the best. These energies put the crystal 198 meV per atom above its competing phases of other formulas, so it is taken as level with them, which narrows the chemical potentials' range or fixes them.", "At a charge of +1 the defect can capture an electron from the conduction-band bottom, which frees 3.18 eV. The atoms then move, by 0.9 amu^½ Å in mass-weighted distance, and give 0.14 eV to phonons, so the emission peaks at 3.04 eV. Of that relaxation, 0.07 eV is the correction for the cell's size, mostly for the ions' polarisation beyond it. The motion and its forces are only those within the cell. They relax too little within the cell for the phonons' energy to be told from noise, but by a classical estimate the band is 0.20 eV wide at half its height at 300 K. As it came, that energy is 119 meV, for a Huang–Rhys factor of 1.1, which is only for information. The two states' parabolas cross 17.0 eV up, which is the classical barrier to capture without light. Any error in HSE06's gap passes into these energies. With so little relaxation the barrier can't be told from noise either. In our tests in GaN, this method's emission peaks were 0.15 to 0.9 eV too low.", "With the Fermi level at the valence-band top, the formation energy is 0.71 eV at a charge of +2 and 8.67 eV at −2. By these runs those charges are never stable, and in a larger cell the defect may not keep them.", "With the Fermi level less than 0.37 eV above the valence-band top its energy is below zero, so it would form until it had pushed the Fermi level back. No growth is in equilibrium with so unstable a crystal. Its own atoms' chemical potentials are on average 0.20 eV higher than those that are used, and one element's may be many times that, which would shift the formation energies, but not the levels. The supercell's shape and volume were held, and the strain around this S reaches its images, so the formation energies may be too high or too low.", "At a charge of −1, where it isn't stable, the last carriers may be the band's own, which only so small a cell holds near the defect. The level (+1/0) lies inside r²SCAN's own valence band, and would leave the gap if it moved with that edge to HSE06's. An electron that might trap itself beside it wasn't sought. Only the nearest neighbours are listed, so longer bonds may be left out. HSE06 often makes so wide a gap too narrow, by a few tenths of an eV or, in the widest, by over 2 eV, so levels may lie further from one edge or both than is given, and one just inside the true gap may be missed. The edges' error also passes into the formation energies of charged states, and of those with a shallow or localised carrier.", "The remaining notes are on the crystal's structure and ground state.", "Its volume ends 9% smaller than in the measured structure from which it began. The calculation leaves out thermal and zero-point expansion."], "on_the_method": {"known_error": "This sort of defect wasn't checked systematically, but donors' levels deeper than 0.1 eV were 0.4 eV from measured ones on average, and anion vacancies' 0.6 eV; formation energies were 0.5 eV off for Schottky and Frenkel pairs, nearly all in halides, and a like calculation of neutral oxygen vacancies was 0.8 eV off."}}, "run_times": {"this_property": ["Our DFT code, r²SCAN single point, 2 runs (36 atoms): 6 s (32 k-points) and 9 s (120 k-points) on 16 vCPUs (AMD EPYC).", "Our DFT code, r²SCAN single point with band energies, 4 runs (36 atoms): from 8 s (32 k-points, bands at 38 k-points) to 12 s (32 k-points, bands at 118 k-points) on 16 vCPUs (AMD EPYC), summing to 37 s.", "Our DFT code, HSE06 single point with band energies (36 atoms, 32 k-points, bands at 1 k-point): 3.3 min on 16 vCPUs (AMD EPYC).", "Our DFT code, r²SCAN DFPT Γ-point phonons, permittivity and Born charges with their ground state (36 atoms, 60 k-points, further k-points of its own for the field's response): 89 s on 16 vCPUs (AMD EPYC).", "pydefect, finite-size charge corrections, 19 runs: 2 to 3 s each on 4 vCPUs, summing to 41 s.", "Its runs, timed or not, include those on the perfect crystal, and any on an element, but not those behind its hull of competing phases."]}}